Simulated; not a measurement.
{"formula": "YMgPt2Ga2", "space_group": "P-3m1", "property": "optical response and colour of a metal", "method": {"name": "r²SCAN", "program": "dft", "known_error": "In our tests on 21 metals, its reflectance near 633 nm missed the measured one by 4 percentage points in the median, but by 19 to 28 in copper, TiN and AuAl₂, and in an earlier test by 38 in VN."}, "notes": ["The spectrum is that of independent particles, without local fields or spin–orbit coupling. The free electrons' damping isn't calculated, but taken as 0.1 eV. The transitions between bands are smeared by 0.1 eV, and their lifetimes, which would smooth peaks and dips, are left out.", "A reflectance is a flat surface's at normal incidence, and the colour is that of its mirror reflection in daylight. They and ε are means over polarisations. The film is free-standing and has that mean ε, and the sunlight is AM1.5G. The sphere is far smaller than the wavelength, and a value for a range is a mean over photon energy. The dip is the lowest clear local minimum from 390 to 750 nm, and its place is only rough.", "The lowest plasmon is taken as the first energy at which ε₁ rises through zero with an ε₂ under 2, or under 5 if that zero is sharp. The strongest peak of energy loss can lie far higher. Over 8 eV ε₁ often grazes zero, so the plasmon can be many eV wide, and another zero could have counted. Its energy hasn't been tested against measurement."], "values": {"unscreened_plasma_energy_of_free_electrons_eV": 6.09, "least_unscreened_plasma_energy_over_polarisations_eV": 5.54, "polarisation_of_plasmon_and_onset": "across c", "lowest_plasmon_eV": 14.29, "interband_onset_eV": null, "reflectance_percent": {"450 nm": 35, "550 nm": 53, "633 nm": 61, "650 nm": 63}, "permittivity_at_633_nm": {"ε1": -7.1, "ε2": 8.9}, "dip_in_reflectance": {"wavelength_nm": 470, "reflectance_percent": 35}, "interband_ε2": {"0.5 eV": 56, "0.75 eV": 44, "1 eV": 21, "1.25 eV": 11, "1.5 eV": 10, "2 eV": 8.0, "3 eV": 9.7, "5 eV": 6.9}, "plasmonic_quality_−ε1/ε2_at_633_nm": 0.79, "colour_CIELAB": {"L*": 77, "a*": 4, "b*": 18, "C*": 19}, "sunlight_absorbed_by_an_opaque_piece_percent": 34, "daylight_through_a_10_nm_film_percent": 47, "width_of_hyperbolic_range_eV": 0.0, "absorption_of_a_small_sphere_in_water_um2_per_um3": {"400 to 700 nm": 26, "700 to 1350 nm": 5.5}, "mean_interband_ε2_from_800_to_2500_nm": 26}, "structure": {"cell": {"a": 4.36, "c": 6.625}, "sites": [["Y", "1a", 0, 0, 0], ["Mg", "1b", 0, 0, 0.5], ["Pt", "2d", "1/3", "2/3", 0.2822], ["Ga", "2d", "1/3", "2/3", 0.7061]], "relaxed_in": "r²SCAN", "starting_structure": "a calculated one from the Alexandria database"}, "ground_state": {"method": "r²SCAN", "program": "dft", "energy_above_hull_meV_per_atom": 10, "magnetic_order": "none"}, "notes_on_the_results": {"notes": ["The free electrons' plasma energy is 6.09 eV (6.4 across c and 5.5 along c). The plasmon is given for light polarised across c, where the crystal conducts best. That polarisation's ε₁ first rises through zero at 2.64 eV, but with an ε₂ of 5.7 that is too damped to count as a plasmon. The lowest zero that is sharp, or has little loss, is the plasmon at 14.29 eV.", "Up to 8 eV, the mean ε₂ of the transitions between bands has a local peak of 11 at 3.2 eV. For light polarised across c, the ε₂ of the transitions between bands is already over 1 at 0.3 eV, the lowest energy that is looked at, so no onset is given. A clear window, in which it stays under 1 just above the plasmon, is looked for only where the plasmon lies under 5 eV.", "At 633 nm, by axis, ε is −9.5 + 8.6i across c and −2.3 + 9.7i along c. Depending on the polarisation, it reflects 68% across c and 47% along c, a contrast of 21 points.", "Between 0.5 and 5 eV, a small sphere of it in water absorbs with its most prominent peak at 2.37 eV, where its cross-section for each volume is 38 μm² per μm³ and ε is −3.2 + 5.4i for the polarisation that absorbs most. By 5 eV that cross-section has risen further, to 70. The sphere's plasmon needs ε₁ near −3.5 and a small ε₂.", "From 6.21 eV to 7.89 eV, ε₁ is negative for one polarisation and positive for another, and that is the widest of several such stretches. But to count as hyperbolic it has to be larger in size than ε₂ in both, and no such range is 0.05 eV wide. Within that stretch it comes nearest at 7.22 eV, where ε is −1.1 + 4.5i across c and 1.0 + 4.1i along c."]}, "run_times": {"this_property": ["r²SCAN single point with independent-particle optics (6 atoms, 700 k-points, 91 bands, k·p interpolation between the k-points): 53 s on 4 vCPUs (AMD EPYC)."]}}